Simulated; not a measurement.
{"formula": "PdAuS2", "space_group": "R-3m", "property": "Mössbauer parameters", "of": {"nucleus": "197Au"}, "method": {"name": "r²SCAN", "program": "dft", "known_error": "Those of linear gold(I) were 11 to 38% too small, and those of square-planar gold(III) up to 1.9 mm/s off, most of all where the measured one is near zero. These runs use the DFT code's usual PAW data, as the ground state did."}, "notes": ["The hyperfine field rests on the calculated magnetic order, leaves out its orbital and dipolar parts, which can be as large, and isn't given as a value. It has hardly been tested at this nucleus, and may be several times off.", "Spin–orbit coupling is left out, which can move the gradients at and beside Au. In our tests it moved some heavy elements' by next to nothing, and Bi's in Bi₂Se₃ by over half.", "The gradients are those of the magnetic state, whose order, uneven filling of the orbitals or slight distortion can give a site a gradient or an asymmetry that the structure's symmetry forbids.", "The line was fitted to shifts from −1.47 to +2.45 mm/s, so one outside that range may be further off."], "caution": "The crystal's structure or ground state is in some doubt; see the notes after the results.", "values": {"sites": {"Au": {"isomer_shift_mm_per_s": null, "quadrupole_splitting_mm_per_s": -4.71, "Vzz_1e21_V_per_m2": -44.4, "asymmetry": 0, "Vzz_axis": "along c (towards a neighbouring S)", "contact_hyperfine_field_T": null}}}, "structure": {"cell": {"a": 3.63, "c": 21.135}, "sites": [["Pd", "3a", 0, 0, 0], ["Au", "3b", 0, 0, 0.5], ["S", "6c", 0, 0, 0.392]], "relaxed_in": "r²SCAN", "starting_structure": "a calculated one from the Alexandria database"}, "ground_state": {"method": "r²SCAN", "program": "dft", "energy_above_hull_meV_per_atom": 93, "magnetic_order": "antiferromagnetic", "kind_of_order_is_decided_in_this_method": false}, "notes_on_the_results": {"notes": ["The parameters are for atoms at rest. Velocities are for the γ ray of 77.3 keV. The splitting has the sign of eQVzz, for the ground level's tabulated quadrupole moment Q of +547 mb (Stone, IAEA, INDC(NDS)-0833, 2021).", "At Au the isomer shift comes out as +2.88 mm/s.", "At Au the calculation gives a contact hyperfine field of zero.", "By Löwdin's projections in the DFT code, Au's d orbitals hold 9.63 electrons, and dxy + dx²−y² − (dxz + dyz)/2 − dz² is +0.28, with z along the axis of Vzz. These counts move charge from anions to cations, so they compare only between sites with like neighbours, and to about 0.03 electron. A positive imbalance makes Vzz more positive, but uneven p orbitals, which aren't counted, often outweigh it.", "The isomer shift is against a source in Pt, from the density at the nucleus by a straight line that is fitted to the measured shifts of 12 sites. It misses those by nearly a fifth of their range, so the shift isn't given as a value.", "The remaining notes are on the crystal's structure and ground state.", "The magnetic order is undecided, since the lowest states are too close to rank with confidence. Only some starts reach its moments, and DFT often gives such a metal moments that the real one lacks, so this one's may not be real."]}, "run_times": {"this_property": ["r²SCAN single point with electric field gradients (8 atoms, 2,738 k-points, spin-polarised): 55 s on 16 vCPUs (Intel Xeon).", "r²SCAN single point with electric field gradients on a coarser k-mesh as a check (8 atoms, 1,568 k-points, spin-polarised): 2.5 min on 4 vCPUs (Intel Xeon).", "r²SCAN single point (8 atoms, 1,568 k-points, spin-polarised): 48 s on 16 vCPUs (Intel Xeon).", "Together these used 37 vCPU-minutes."]}}